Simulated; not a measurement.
{"formula": "BaCaTe4", "space_group": "P4/nbm", "property": "dielectric response", "method": {"name": "r²SCAN perturbation theory for the field, and r²SCAN+rVV10 finite displacements for the vibrations, at 0 K", "program": "dft", "known_error": "In our tests against measurements, in r²SCAN, electronic permittivities of main-group and closed-shell compounds were typically 4% too high (65 crystals), and static ones under 20 were 4% off (85, mostly measured at room temperature)."}, "notes": ["In our tests on crystals that have gaps under 1.5 eV and no Pb or Bi, the electronic permittivity was up to 40% off.", "The indices and the reflectance, at normal incidence, hold well below the gap and above the vibrations, and the polarisability is by Clausius and Mossotti's relation. A single permittivity is a mean over directions, and the single index and the reflectance follow from the mean electronic permittivity. The principal indices are listed lowest first, and the birefringence is their spread.", "Tensors have x along a and y in the plane of a and b, and a Born tensor is that of the atom at its site's listed position, with a row for each direction of the field.", "The listed frequencies are harmonic, at Γ and transverse, with each degenerate set given once. Stability away from Γ wasn't calculated.", "The values leave out spin–orbit coupling."], "caution": "Some of these results are doubtful; see the notes after them.", "structure": {"origin_choice": 2, "cell": {"a": 7.005, "c": 8.461}, "sites": [["Ba", "2a", 0.25, 0.25, 0], ["Ca", "2b", 0.25, 0.25, 0.5], ["Te", "8m", 0.1091, 0.8909, 0.2734]], "relaxed_in": "r²SCAN+rVV10", "starting_structure": "a calculated one from the Alexandria database"}, "values": {"static_permittivity": 12.8, "electronic_permittivity": 8.65, "ionic_permittivity": 4.16, "refractive_index": 2.94, "principal_refractive_indices": [2.445, 3.16, 3.16], "birefringence": 0.715, "reflectance_below_the_gap": 0.243, "electronic_polarisability_Å3_per_formula_unit": 35.6, "static_permittivity_tensor": [[14.0, 0, 0], [0, 14.0, 0], [0, 0, 10.5]], "electronic_permittivity_tensor": [[9.99, 0, 0], [0, 9.99, 0], [0, 0, 5.98]], "born_charges_e": [{"site": "Ba", "mean": 2.69, "tensor": [[2.45, 0, 0], [0, 2.45, 0], [0, 0, 3.16]]}, {"site": "Ca", "mean": 2.57, "tensor": [[2.65, 0, 0], [0, 2.65, 0], [0, 0, 2.42]]}, {"site": "Te", "mean": -1.32, "tensor": [[-1.28, -1.05, -0.07], [-1.05, -1.28, 0.07], [-0.01, 0.01, -1.4]]}], "infrared_active_frequencies_cm-1": [66, 88, 92, 106, 145, 165, 195], "permittivity_that_each_adds": [0.04, 0.0, 0.55, 1.29, 2.05, 0.07, 0.15], "other_optical_frequencies_cm-1": [35, 49, 56, 69, 73, 75, 83, 84, 93, 106, 108, 109, 149, 157, 171, 181, 182], "highest_polar_longitudinal_frequency_cm-1": 205}, "ground_state": {"method": "r²SCAN+rVV10", "program": "dft", "energy_above_hull_meV_per_atom": 34, "magnetic_order": "none"}, "notes_on_the_results": {"notes": ["The least direct gap is only 1.20 eV in r²SCAN+rVV10, whose gaps are usually too narrow, so the electronic permittivity and the figures that grow with it may be too large. In our tests r²SCAN's ε∞ was 7% above measurement in GaAs, but 29% in Cu₂O, whose band edge has d states.", "Of the 4.16 that the ions add to the mean permittivity, 2.05 comes from the vibration at 145 cm⁻¹ (kinetic energy 83% Ca and 15% Te), 1.29 from that at 106 cm⁻¹ (71% Ba and 25% Te) and 0.55 from that at 92 cm⁻¹ (49% Ba, 40% Te and 11% Ca). The polar vibrations' mean frequency, weighted by what each adds and taken over inverse squares, is 121 cm⁻¹.", "The lowest optical vibration's kinetic energy is 82% Te and 15% Ba, and the highest one's 74% Ca and 17% Te.", "The structure's symmetry forbids piezoelectricity.", "The remaining notes are on the crystal's structure and ground state.", "In r²SCAN+rVV10, a gap as narrow as this crystal's is often half the real one, or less."]}, "run_times": {"this_property": ["r²SCAN+rVV10 finite-difference Γ-point phonons with their ground state (12 atoms, 64 k-points): 83 s on 16 vCPUs (Intel Xeon).", "r²SCAN DFPT permittivity and Born charges with their ground state (12 atoms, 64 k-points, further k-points of its own for the field's response): 39 s on 16 vCPUs (AMD EPYC).", "Together these used 33 vCPU-minutes."]}}